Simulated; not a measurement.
{"capacitor": "A film of polar (Pca2₁) Hf₀.₅Zr₀.₅O₂ (001), 8 cation planes thick, at the polar bulk's lattice, between Ag(111) electrodes", "model": "It's a periodic stack at 0 K, which starts as one domain with abrupt, coherent interfaces, though the search may move their outermost anions. One slab of the electrode joins the film's top to the next image's bottom, which shorts the capacitor. The cell's area is 79.2 Å², each plane has 6 of the film's cations, and the electrodes are strained onto it. The alloy is one ordered arrangement, with the same composition in every layer, so its gap can differ from a random alloy's. Unless a change is named, the film starts stoichiometric, with each face ending in half of a plane of O, one for each outermost cation. Polarisation is counted from the cubic fluorite's, with every O kept between its two planes of cations.", "method": "Plane-wave PAW DFT in VASP 6.6.1 at 520 eV, with 2 irreducible k-points, Gaussian smearing of 0.15 eV and no spin. For each face the learned potential PET-MAD proposed structures, from a basin-hopping search of the registry and the outermost atoms' places, at one orientation of the electrode. Where it found several low ones, they were ranked by three DFT steps each, in a film of 6 cation planes whose middle was held as in the bulk. The whole stack's atoms and its third cell vector were then relaxed in r²SCAN+rVV10, with PET-MAD proposing the steps. Every other method is a single point on that structure. A barrier is the distance from the Fermi level to the film's band edge, extrapolated to its outermost cations along the straight line of the electrostatic potential at its middle's atoms, whose slope is the field. In a polar (001) fluorite that line is fitted with a tail from each face, which falls to 31% a plane, so its field is the one that the middle would have without the faces' distortions. r²SCAN+rVV10's edges are those of a crystal that repeats the film's middle, on a Γ-centred mesh and without spin–orbit coupling. Each other method's edges are those, moved by its difference from r²SCAN+rVV10 in the bulk. r²SCAN+rVV10, PBEsol, LDA and RPBE, whose gaps are too small, are each self-consistent in the whole stack, as is TASK, whose gap is wider. The values with HSE06's edges keep r²SCAN+rVV10's potential and Fermi level in the stack. The polarisation is the Berry phase of the crystal that repeats the middle, and the displacement field adds the electrons' response to the film's field, by PBEsol's optical permittivity. A layer's offset is null where it lacks a fifth or more of the bulk's anions. A contact is a pair within 1.2 times the sum of its covalent radii, and isn't a bond where anions lie between two metals.", "known_errors": "These ideal interfaces miss our marks against measured ones, which are rough, oxidised and full of defects. Our 52 barriers with HSE06's edges are a mean of 0.6 eV (28%) off, counting three that we couldn't calculate as wholly wrong, and their changes between electrodes 0.47 eV (94%), with 71% of signs right. In GaN the Fermi level always came out too near the valence band, by up to 1.2 eV. In our own tests, HSE06 in the whole stack differed from its edges alone by a mean of 0.15 eV, and by up to 0.7 (25%). An electrode twice as thick moved two stacks' barriers by up to 0.07 eV (3%), and Quantum ESPRESSO matched VASP's PBEsol barriers to a mean of 0.01 eV (under 1%). The barriers' changes on switching also miss our mark. Eight are a mean of 0.7 eV (130%) from measured ones, which is worse than guessing no change. SrRuO₃'s screening length on BaTiO₃ is 2.1 and 3.4 times two measured ones. An electrode twice as thick moved two stacks' changes by 0.05 eV (14 and 10%). Faces of nearly the same energy can have very different barriers, and the search can miss a lower one. Between HfO₂, Hf₀.₅Zr₀.₅O₂ and ZrO₂ on one electrode, beyond the usual shift between those films, 30% of the barriers differed by over 0.25 eV (14% of their mean), and the worst by 2.5 eV, which can reverse the change on switching. So such a difference may come from the face that was found, and not from the film or electrode.", "numerical_checks": "The relaxation took 6 DFT points, and left a largest force of 0.024 eV/Å. With the faces' tails fitted, r²SCAN+rVV10's voltage across the film, as the top's barrier less the bottom's, is 0.58 V, where a plain line gives 0.23. A single point with spin ended with no moment over 0.05 µB. A finer k-mesh moves PBEsol's barriers by up to 0.017 eV (0.4% of its gap), and the voltage across the film from 0.498 to 0.496 V (by 1%).", "the_film's_bulk": {"lattice": "stress-free", "atoms_in_its_cell": 12, "that_cell's_r²SCAN+rVV10_edges_A": [5.245, 5.035, 5.057], "angles_deg": [90.0, 90.0, 90.0], "gaps_eV": {"r²SCAN+rVV10": 4.59, "PBEsol": 4.03, "LDA": 3.97, "RPBE": 4.14, "TASK": 5.33, "HSE06": 5.75}, "the_polar_phase's_r²SCAN+rVV10_polarisation_across_the_film_uC_per_cm2": 54.7, "its_PBEsol_optical_permittivity": 5.22}, "the_electrodes": {"crystal": "fcc Ag", "face": "Ag(111)", "r²SCAN+rVV10_bulk_a_b_c_A": [4.084, 4.084, 4.084], "principal_strains_to_fit_the_film_percent": [4.9, 4.6], "atomic_planes": 5, "atoms_in_its_first_plane": {"Ag": 10}}, "on_switching": {"about": "The downward state is the upward one inverted. Each polarity has its own lowest interfaces, so these include any change in their bonding or registry, which a real electrode may not follow. The effective screening length is ε₀ times the barrier's change over the displacement field's, and is negative where that bonding outweighs the imperfect screening.", "either_electrode": {"electron_barrier_with_the_polarisation_pointing_away_less_towards_it_eV": {"r²SCAN+rVV10": -0.58, "PBEsol": -0.5, "LDA": -0.48, "RPBE": -0.51, "TASK": -0.62, "the_methods_agree_in_sign": "yes", "PBEsol_on_a_finer_k-mesh": -0.5}, "r²SCAN+rVV10_effective_screening_length_A": -0.042}}, "polarised_upwards": {"outcome": "It stays polar, with 110% of the bulk's polarisation across its middle.", "between_the_outermost_cation_planes_A": 17.43, "barriers_at_the_bottom_and_top_eV": {"HSE06's edges on r²SCAN+rVV10's line-up": {"for_electrons": [2.14, 2.72], "for_holes": [3.63, 3.05]}, "r²SCAN+rVV10": {"for_electrons": [1.72, 2.29], "for_holes": [2.9, 2.32]}, "PBEsol": {"for_electrons": [1.53, 2.03], "for_holes": [2.51, 2.01]}, "LDA": {"for_electrons": [1.49, 1.97], "for_holes": [2.5, 2.02]}, "RPBE": {"for_electrons": [1.56, 2.07], "for_holes": [2.6, 2.09]}, "TASK": {"for_electrons": [1.98, 2.6], "for_holes": [3.36, 2.74]}, "PBEsol_on_a_finer_k-mesh": {"for_electrons": [1.52, 2.01], "for_holes": [2.53, 2.03]}}, "upward_field_in_the_film_MV_per_cm": {"r²SCAN+rVV10": 3.3, "PBEsol": 2.9, "LDA": 2.8, "RPBE": 3.0, "TASK": 3.6}, "r²SCAN+rVV10_in_the_middle": {"upward_polarisation_of_its_structure_at_no_field_uC_per_cm2": 60.0, "upward_displacement_field_uC_per_cm2": 61.5, "strain_across_the_film_percent": -0.3}, "r²SCAN+rVV10_cation_planes_from_the_bottom": {"height_A": [0.0, 2.47, 5.0, 7.53, 10.05, 12.57, 15.06, 17.43], "cations'_offset_above_their_layer's_anions_A": [null, 0.31, 0.32, 0.32, 0.32, 0.33, 0.36, null], "that_offset_in_the_bulk_A": [0.29, 0.29, 0.29, 0.29, 0.29, 0.29, 0.29, 0.29], "states_at_the_Fermi_level_per_eV_and_cation": [0.016, 0.0012, 7.6e-05, 1.1e-05, 4.4e-05, 0.00051, 0.0043, 0.081], "nearest_phase_of_each_pair_of_neighbouring_layers": ["polar upwards", "polar upwards", "polar upwards", "polar upwards", "polar upwards", "polar upwards", "polar upwards, but distorted"], "cations'_mean_Bader_charge_e": [2.58, 2.66, 2.67, 2.67, 2.67, 2.67, 2.67, 2.49]}, "r²SCAN+rVV10_interfaces": {"bottom": {"outermost_cations_to_the_electrode's_first_plane_A": 3.24, "that_plane's_buckling_A": 0.2, "outermost_non-metals'_heights_beyond_those_cations_A": {"O": [1.2, 1.2, 1.29, 1.31, 1.74, 1.78]}, "contacts_from_the_film_to_the_electrode": [{"pair": "O–Ag", "per_nm2": 13.9, "shortest_and_mean_A": [2.17, 2.34]}, {"pair": "Zr–Ag", "per_nm2": 7.6, "shortest_and_mean_A": [3.41, 3.61]}, {"pair": "Hf–Ag", "per_nm2": 8.8, "shortest_and_mean_A": [3.44, 3.67]}], "Bader_charge_of_the_electrode's_nearer_half_e_per_nm2": 2.35, "outermost_non-metals'_mean_Bader_charges_e": {"O": -1.22}, "search": "PET-MAD relaxed 192 structures, and DFT tried 4. In J/m² over the chosen one they had 0.00, 0.07, 0.04, 0.08 in r²SCAN+rVV10, roughly, and 0.00, 0.02, 0.03, 0.08 on PET-MAD."}, "top": {"outermost_cations_to_the_electrode's_first_plane_A": 2.7, "that_plane's_buckling_A": 0.24, "outermost_non-metals'_heights_beyond_those_cations_A": {"O": [0.09, 0.18, 0.26, 0.28, 0.3, 0.31]}, "contacts_from_the_film_to_the_electrode": [{"pair": "O–Ag", "per_nm2": 1.3, "shortest_and_mean_A": [2.46, 2.46]}, {"pair": "Zr–Ag", "per_nm2": 11.4, "shortest_and_mean_A": [2.94, 3.25]}, {"pair": "Hf–Ag", "per_nm2": 11.4, "shortest_and_mean_A": [2.96, 3.26]}], "Bader_charge_of_the_electrode's_nearer_half_e_per_nm2": -1.83, "outermost_non-metals'_mean_Bader_charges_e": {"O": -1.28}, "search": "PET-MAD relaxed 192 structures, and DFT tried 4. In J/m² over the chosen one they had 0.00, 0.26, 0.06, 0.26 in r²SCAN+rVV10, roughly, and 0.00, 0.11, 0.13, 0.16 on PET-MAD."}}, "r²SCAN+rVV10_structure": {"formula": "O96Hf24Zr24Ag50", "cell_A": [[5.245, 0.0, 0.0], [0.005, 15.105, 0.0], [2.597, 7.245, 32.4]], "only_these_atoms_are_printed": "those from 0.7 Å inside the outermost cations' planes to 3.7 Å outside", "atoms_x_y_z_A": "Ag 1.07 9.05 -3.37; Ag 3.73 13.40 -3.34; Ag 3.73 7.50 -3.25; Ag 1.16 6.14 -3.23; Ag 1.13 15.02 -3.23; Ag 3.80 1.26 -3.22; Ag 0.94 2.88 -3.20; Ag 3.58 4.56 -3.20; Ag 1.08 11.98 -3.19; Ag 3.70 10.51 -3.17; O 2.79 2.73 -1.78; O 0.17 4.74 -1.74; O 3.85 8.83 -1.31; O 1.15 13.80 -1.29; O 3.77 13.80 -1.20; O 1.22 9.03 -1.20; Zr 2.52 7.94 -0.09; Hf 5.13 14.74 -0.04; Zr 2.50 12.77 -0.04; Hf 5.12 9.89 0.01; Zr 2.48 2.43 0.07; Hf 5.11 5.12 0.10; O 3.30 6.01 0.45; O 0.67 1.53 0.47; O 3.33 10.96 0.56; O 0.70 11.68 0.62; O 0.78 6.77 0.66; O 3.41 0.79 0.67; Hf 0.22 2.47 17.40; Hf 0.22 12.59 17.40; Hf 0.21 7.53 17.42; Zr 2.84 10.14 17.44; Zr 2.83 0.04 17.45; Zr 2.82 5.07 17.45; O 2.13 11.98 17.52; O 2.11 6.91 17.60; O 4.71 5.73 17.69; O 4.71 0.69 17.71; O 2.09 1.85 17.73; O 4.71 10.81 17.73; Ag 4.60 14.51 19.99; Ag 1.95 13.25 20.00; Ag 4.55 8.65 20.08; Ag 1.92 7.21 20.11; Ag 1.89 4.12 20.13; Ag 4.53 5.65 20.14; Ag 4.55 11.65 20.17; Ag 1.90 1.11 20.19; Ag 4.52 2.76 20.19; Ag 1.92 10.06 20.23"}}, "run_times": ["r²SCAN+rVV10 relaxation of the film's bulk crystal in VASP (12 atoms): 974 s on 32 vCPUs (AMD EPYC).", "r²SCAN+rVV10, PBEsol, LDA, RPBE, TASK band edges of the film's bulk crystal in VASP (12 atoms): 110 s on 32 vCPUs (AMD EPYC).", "HSE06 band edges of the film's bulk crystal in VASP (12 atoms): 2,856 s on 32 vCPUs (AMD EPYC).", "r²SCAN+rVV10 Berry phases and PBEsol optical permittivity of the film's bulk crystal in VASP (12 atoms): 1,084 s on 32 vCPUs (AMD EPYC).", "r²SCAN+rVV10 relaxation of an electrode's bulk crystal in VASP (4 atoms): 285 s on 16 vCPUs (AMD EPYC).", "search for an interface's structure with the learned potential PET-MAD, 2 runs (122 atoms): 624 to 800 s each on 32 vCPUs (AMD EPYC, Intel Xeon).", "first relaxation of a capacitor with the learned potential PET-MAD, 8 runs (158 to 194 atoms): 16 to 30 s each on 8 vCPUs (AMD EPYC).", "r²SCAN+rVV10 relaxation of a capacitor in VASP, with steps from PET-MAD, 8 runs (158 to 194 atoms): 2,346 to 4,959 s each on 32 vCPUs (AMD EPYC, Intel Xeon).", "r²SCAN+rVV10 single point of a capacitor in VASP, with Bader charges by critic2 (194 atoms): 2,030 s on 32 vCPUs (AMD EPYC).", "PBEsol, LDA, RPBE single points of a capacitor in VASP (194 atoms): 1,876 s on 32 vCPUs (AMD EPYC).", "PBEsol single point of a capacitor in VASP (194 atoms): 1,831 s on 32 vCPUs (Intel Xeon).", "r²SCAN+rVV10 single point of a capacitor with spin in VASP (194 atoms): 4,405 s on 32 vCPUs (AMD EPYC).", "TASK single point of a capacitor in VASP (194 atoms): 2,516 s on 32 vCPUs (Intel Xeon).", "r²SCAN+rVV10 band edges and Berry phase of a crystal that repeats the film's middle in VASP (12 atoms): 136 s on 32 vCPUs (AMD EPYC)."]}